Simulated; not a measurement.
{"formula": "TaWMo", "space_group": "Fmm2", "property": "orbital make-up of the electronic states", "method": {"name": "r²SCAN, with Löwdin's projections of the states", "program": "our DFT code", "known_error": "In our tests on 61 crystals, our DFT code and VASP agreed within 0.05 eV on a centre and 1 point on a share nine times in ten, but another choice of orbitals often changes a share by 10 to 60% of itself, and typically moves a centre by 0.1 eV, or by 0.3 for an early metal's d and 0.7 for a metal's p."}, "notes": ["Our DFT code projects the states on free atoms' orbitals, made orthogonal by Löwdin's method, and our own script averages over energy, so counts and shares are approximate.", "A shell's centre is the mean energy of the middle 80% of its filled states, over all its element's atoms, and its marks are the means around their 10% and 90% points. Its count includes its share of the bonds, so a formally empty shell has one too.", "Energies are from the Fermi level, and states are counted down to −17 eV. A shell may have gaps between its marks, so its centre is a mean and needn't be a level. Weight in a distant band can pull a mark far out, and the centre too.", "Densities of states are of both spins, and are converged to about 5%, except beside narrow peaks and in dips. Those at the Fermi level are averaged over about 0.1 eV, so beside a steep edge they take in its tail.", "The rest of the states lies in shells that aren't named, such as most elements' outer s, or in no orbital, as between the atoms. Most metals' empty p shells aren't projected on, so their neighbours' counts and shares take in part of that weight.", "These states are calculated without spin–orbit coupling, which would split Ta 5d and W 5d."], "caution": "The crystal's structure or ground state is in some doubt; see the notes after the results.", "structure": {"cell": {"a": 3.195, "b": 4.571, "c": 13.476}, "sites": [["Ta", "4a", 0, 0, 0], ["W", "4a", 0, 0, 0.3303], ["Mo", "4a", 0, 0, 0.6688]], "relaxed_in": "r²SCAN", "starting_structure": "a calculated one from the Materials Project"}, "values": {"filled_shells": {"Ta 5d": {"electrons_per_atom": 4.0, "centre_eV": -2.14, "lower_mark_eV": -4.4, "upper_mark_eV": -0.6}, "W 5d": {"electrons_per_atom": 4.9, "centre_eV": -2.6, "lower_mark_eV": -4.6, "upper_mark_eV": -0.8}, "Mo 4d": {"electrons_per_atom": 5.2, "centre_eV": -2.49, "lower_mark_eV": -4.4, "upper_mark_eV": -0.8}}, "states_at_the_fermi_level_per_eV_per_atom": 0.45, "mean_states_per_eV_per_atom_in_ranges_from_the_fermi_level": {"−1.5 to 0 eV": 1.04, "−0.3 to 0 eV": 0.53, "0 to 0.3 eV": 0.41, "0 to 1.5 eV": 0.52}, "shares_at_the_fermi_level_percent": {"Ta 5d": 30, "Mo 4d": 26, "W 5d": 24, "the rest": 20}, "states_at_the_fermi_level_per_eV_per_atom_of_its_element": {"Ta 5d": 0.4, "W 5d": 0.33, "Mo 4d": 0.36}}, "ground_state": {"method": "r²SCAN", "program": "our DFT code", "energy_above_hull_meV_per_atom": 83, "magnetic_order": "none"}, "notes_on_the_results": {"notes": ["Within 1.5 eV of the Fermi level the density of states, per eV and atom and averaged over about 0.1 eV, is highest (1.43) at −1.15 eV. It stays above half of that from −2.98 to −0.33 eV, which reaches beyond those 1.5 eV. Within 1.5 eV of the Fermi level it is lowest (0.40) at +0.25 eV.", "The remaining notes are on the crystal's structure and ground state.", "Another structure of this formula, one from Alexandria in space group I4mm, lies 76 meV per atom below the crystal."]}, "run_times": {"this_property": ["Our DFT code, r²SCAN single point with density of states (3 atoms, 14×14×14 k-mesh, 25×25×25 k-mesh for the density of states): 30 s on 16 vCPUs (Intel Xeon)."]}}